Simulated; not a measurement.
{"molecule": "SbCl3(thf)", "what": "The cross section and rate for the ionisation of trichloro(tetrahydrofuran)antimony by electrons, with its polarisability, in the gas", "formula": "C4H8Cl3OSb", "ligands": {"thf": "tetrahydrofuran"}, "about": "Each species is calculated as one molecule in vacuum, in its lowest form found. Molecules are chosen to fill series, and some have never been made.", "series": ["The ions of MCl3(thf), in the gas", "The ions of SbCl3L (L neutral), in the gas"], "method": {"structure": "The lowest form found of the neutral, a singlet, from starts that the learned potential OrbMol-v2 proposed. It was relaxed in ωB97X-D3(BJ), in PySCF.", "cross_section": "The binary-encounter-Bethe (BEB) model of Kim and Rudd (Phys. Rev. A 50, 3954), a formula with no fitted constant, on the binding and kinetic energies of Hartree–Fock orbitals from PySCF 2.15.1. Those are in def2-TZVP. The level with the largest share (89%) of the orbital that ωB97X-D3(BJ)'s ion lacks is moved to ωB97M-V's vertical ionisation energy, as is any that lies above that, and the others keep Hartree–Fock's energies, which are often too deep. The rates depend strongly on those levels, so they're rougher than the peak. It's the total over all the ions that a collision gives, but leaves out excitation followed by autoionisation. Orbitals of like energies are listed together. Atoms beyond Ne have that basis uncontracted, and SBKJC core potentials, after Huo and Kim (Chem. Phys. Lett. 319, 576). Ionisation from those cores is left out.", "on_G₀W₀'s_levels": "The same sum, on ωB97X-D3(BJ)'s orbitals in that basis, with their binding energies from PySCF's G₀W₀ (density-fitted, by analytic continuation), and with no level moved. Each estimates a band of the photoelectron spectrum, without spin–orbit coupling, though beyond about 20 eV a real band often breaks up into satellites. Levels that DFT puts deeper than 40 eV only keep DFT's energies, and are marked so. A level's make-up is Löwdin's, in the free atoms' orbitals.", "dipole_and_polarisability": "ωB97M-V without its VV10 term, in PySCF, with all electrons in x2c-TZVPPall and diffuse functions. The polarisability is the electronic part alone, from the dipole in small static fields."}, "checks_against_measurements": ["On 13 measured peak cross sections of main-group molecules (etchants, CO2 and halides of Si, Ga, Ge and Sn), BEB on Hartree–Fock's levels is off by a mean of 1.54 Å² (20.6%), and it misses the limits that were set beforehand (20% in values, 50% in their differences, and 85% of those with the right sign). Its mean signed error is -9.8%, and its largest is 3.71 Å². Its differences between related molecules are 38% off, and 10 of the 11 that are clearly not zero have the right sign. On those 13, BEB on G₀W₀'s levels is off by 22.7%, and misses the limits too. On 7 more (alcohols, oxides of nitrogen and C2H2), which are too few to judge, the two are off by 12.5% and 20.6%, or 16.1% and 19.5% with a rough value for SiMe4.", "The rates, and the cross sections away from the peak, aren't checked.", "On 240 measured photoelectron bands up to 20 eV, of 50 small closed-shell molecules with no metal (matched in order), G₀W₀ is off by a mean of 0.24 eV (1.6%) and at most 1.0 eV, which passes the limit of 3% that was set beforehand. On 58 measured first bands of closed shells, many with heavy atoms, G₀W₀ is off by a mean of 0.15 eV (1.3%) and at most 0.5 eV, which passes the limit of 3% that was set beforehand. Radicals' aren't checked.", "On 16 measured polarisabilities (of hydrides, halides, three metallocenes and OsO4), ωB97M-V is off by a mean of 0.31 Å³ (3.6%), which passes the limit of 6% that was set beforehand, as do its trends. It had no case like this one, so this counts as unchecked."], "vertical_ionisation_energy_eV": {"ωB97M-V": 9.86, "PBE0-D3(BJ)": 9.56, "r²SCAN-D4": 9.29, "B2GP-PLYP-D3(BJ)": 9.79, "CCSD(T)": 9.84}, "Hartree–Fock_orbitals_[binding_eV,kinetic_eV,electrons]": [[10.3, 21.5, 2, "moved to the ionisation energy"], [11.9, 25.5, 4], [12.3, 31.8, 2], [12.4, 39.7, 2], [12.9, 24.1, 4], [13.2, 29.5, 2], [13.5, 36.1, 2], [13.6, 26.8, 2], [13.9, 34.6, 2], [14.2, 26.1, 2], [14.5, 24.9, 2], [14.7, 29.6, 2], [15.7, 37.3, 2], [16.5, 32.7, 2], [17.3, 36.3, 2], [18.9, 34.3, 2], [19.1, 25.1, 2], [19.9, 20.8, 2], [22.4, 38.0, 2], [22.9, 40.1, 2], [27.6, 39.7, 2], [28.8, 14.6, 2], [29.1, 34.9, 2], [29.3, 19.9, 2], [30.1, 12.4, 2], [38.4, 65.9, 2], [306.6, 436.0, 8], [560.3, 794.4, 2]], "BEB_cross_section_Å²": {"10 eV": 0.0233, "12 eV": 0.386, "15 eV": 2.69, "20 eV": 8.06, "30 eV": 15.9, "50 eV": 22.5, "70 eV": 23.9, "100 eV": 23.2, "200 eV": 18.3, "500 eV": 10.6, "1000 eV": 6.42}, "its_peak": {"eV": 74, "Å²": 23.9}, "BEB_rate_coefficient_for_Maxwellian_electrons_m³_per_s": {"kT = 2 eV": {"value": 4e-16, "with_the_methods'_highest_and_lowest_ionisation_energies": [4e-16, 4.7e-16]}, "kT = 3 eV": {"value": 3.8e-15, "with_the_methods'_highest_and_lowest_ionisation_energies": [3.8e-15, 4.1e-15]}, "kT = 5 eV": {"value": 2.8e-14, "with_the_methods'_highest_and_lowest_ionisation_energies": [2.8e-14, 2.9e-14]}, "kT = 10 eV": {"value": 1.6e-13, "with_the_methods'_highest_and_lowest_ionisation_energies": [1.6e-13, 1.6e-13]}}, "on_G₀W₀'s_levels": {"G₀W₀_levels_[binding_eV,kinetic_eV,electrons,make-up]": [[10.0, 24.4, 2, "52% Cl 3p"], [10.8, 50.0, 2, "50% O 2p, 22% Cl 3p"], [11.1, 26.8, 4, "92% Cl 3p"], [11.4, 24.6, 2, "98% Cl 3p"], [11.9, 24.1, 4, "84% Cl 3p"], [12.4, 29.4, 2, "41% C 2p, 35% H 1s"], [12.4, 41.5, 2, "33% Cl 3p, 28% O 2p"], [12.7, 29.0, 2, "48% C 2p, 30% Cl 3p"], [13.0, 35.6, 2, "73% C 2p"], [13.2, 28.0, 2, "42% Cl 3p, 24% C 2p"], [13.5, 25.2, 2, "53% Cl 3p"], [13.7, 21.5, 2, "71% Cl 3p"], [14.7, 37.1, 2, "50% C 2p, 29% H 1s"], [15.1, 32.5, 2, "50% C 2p, 23% H 1s"], [16.1, 37.5, 2, "49% C 2p, 24% H 1s"], [17.1, 33.7, 2, "51% C 2p, 21% O 2p"], [17.5, 27.5, 2, "50% C 2p"], [18.1, 16.5, 2, "42% Sb 5s, 26% Cl 3p"], [20.1, 39.4, 2, "30% C 2p, 29% C 2s"], [20.5, 40.4, 2, "30% C 2s, 28% C 2p"], [24.3, 41.1, 2, "52% C 2s, 21% H 1s"], [24.4, 15.2, 4, "89% Cl 3s"], [25.2, 40.7, 2, "52% C 2s"], [25.5, 12.1, 2, "76% Cl 3s"], [32.4, 65.5, 2, "57% O 2s"], [280.6, 435.5, 8, "99% C 1s", "DFT's"], [523.9, 793.8, 2, "100% O 1s", "DFT's"]], "BEB_cross_section_Å²": {"12 eV": 0.683, "15 eV": 4.06, "20 eV": 10.4, "30 eV": 19.2, "50 eV": 26.2, "70 eV": 27.4, "100 eV": 26.3, "200 eV": 20.5, "500 eV": 11.8, "1000 eV": 7.09}, "its_peak": {"eV": 70, "Å²": 27.4}, "BEB_rate_coefficient_for_Maxwellian_electrons_m³_per_s": {"kT = 2 eV": 5.7e-16, "kT = 3 eV": 5.2e-15, "kT = 5 eV": 3.6e-14, "kT = 10 eV": 1.9e-13}, "agreement": "Its first level, at 10.02 eV, is 2% above ωB97M-V's vertical ionisation energy without its spin–orbit shift. Its peak is 15% above that on Hartree–Fock's levels, and its rate at kT = 3 eV is 38% above theirs."}, "in_ωB97M-V": {"dipole_moment_D": 5.25, "mean_polarisability_Å³": 20.2}, "atoms_in_ωB97X-D3(BJ)_Å": "Sb 0.000 0.000 0.000; Cl 1.474 -1.243 1.349; Cl -1.642 -1.663 -0.023; Cl 1.057 -0.593 -1.988; C -3.175 -0.075 -2.967; C -3.960 0.461 -1.751; C -2.969 1.415 -1.056; O -1.694 1.192 -1.674; C -1.965 0.852 -3.041; H -3.763 -0.064 -3.897; H -2.840 -1.106 -2.785; H -4.264 -0.356 -1.083; H -4.869 1.003 -2.055; H -2.857 1.227 0.023; H -3.251 2.473 -1.198; H -2.190 1.780 -3.599; H -1.060 0.392 -3.457", "run_times": ["ωB97X-D3(BJ) relaxations of a neutral species, with its vibrations, and its single points in four functionals and with spin–orbit coupling, and its ions at that structure, its Hartree–Fock orbitals and its dipole in small fields, in PySCF (17 atoms): 1,953 s on 8 vCPUs (AMD EPYC).", "ωB97X-D3(BJ) single points of a neutral and its cation, with the neutral's Hartree–Fock orbitals and G0W0 levels, in PySCF (17 atoms): 264 s on 8 vCPUs (Intel Xeon)."]}